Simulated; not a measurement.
{"formula": "Rb2KCuF6", "space_group": "I4/m", "property": "magnetic ordering temperature, exchange couplings and magnons", "method": {"name": "r²SCAN fit to collinear orders' energies, with a classical Monte Carlo", "program": "The DFT code and UppASD 6.0.2", "known_error": "Our tests had too few crystals with such spins to give its error."}, "notes": ["The couplings are from the energies of collinear orders, with the relaxed crystal held. 14 runs were made, in cells of up to 40 atoms. The k-meshes have 16 to 36 points.", "The Curie–Weiss temperature is much rougher than an ordering temperature, and can have the wrong sign where couplings compete.", "With the same couplings, quantum spins S would have mean-field and Curie–Weiss temperatures (S + 1)/S times as large as these classical ones.", "The remaining notes are on the crystal's structure and ground state.", "r²SCAN can choose the wrong magnetic order, or give one to a crystal that really has none."], "caution": "Some of these results are doubtful; see the notes after them.", "values": {"neel_temperature_K": null}, "structure": {"cell": {"a": 6.181, "c": 8.779}, "sites": [["Rb", "4d", 0, 0.5, 0.25], ["K", "2a", 0, 0, 0], ["Cu", "2b", 0, 0, 0.5], ["F", "4e", 0, 0, 0.2844], ["F", "8h", 0.2633, 0.3061, 0]], "relaxed_in": "r²SCAN", "starting_structure": "a calculated one from the Alexandria database"}, "ground_state": {"method": "r²SCAN", "program": "dft", "energy_above_hull_meV_per_atom": 0, "magnetic_order": "antiferromagnetic"}, "notes_on_the_results": {"notes": ["This fit gave KCuF₃ five times its measured temperature, so with spins on Cu none of the figures below is given as a value.", "They are fitted to E = −Σ J e·e over pairs of unit vectors, so a positive J favours parallel spins. There are 4 couplings, out to 8.8 Å, which take in those of longer bonds. The fit misses the energies by 0.00 meV per spin, where those energies span 1.4 meV per spin. The spins are Cu 2.0 μB, by the orders' net moments.", "The chief couplings in meV, each with the first atom's number of such neighbours and how their spins lie: Cu–Cu −0.01 (8 at 6.19 Å, half opposed), 0.00 (4 at 6.19 Å, half opposed), −0.21 (4 at 8.74 Å, opposed), −0.23 (2 at 8.78 Å, opposed).", "All of one atom's couplings add up to: Cu +1.31 meV. In such a sum each counts as positive where it favours this order. In the model, parallel spins lie 1.4 meV per spin above this order, with the structure held.", "In the model this order is stable against every small turn, so no spiral, canting or other order lies lower.", "In a classical Monte Carlo (UppASD) it orders at 3.7 K, against 5.1 K in mean field. The order's stiffness depends on distant couplings, which stand in for all longer ones, so the Monte Carlo's figure is rough. The Curie–Weiss temperature is −5.5 K for these classical spins.", "Magnons, by UppASD's linear spin-wave theory without anisotropy: their band is 1.4 meV wide, and long waves travel at 1.1 km/s. But the long waves depend too much on distant couplings for that to be given as a value.", "The remaining notes are on the crystal's structure and ground state.", "Without a U, the gap in r²SCAN of a compound with moments on an open d shell can be several times too narrow."]}, "run_times": {"this_property": ["r²SCAN single point, 10 runs (spin-polarised): from 11 s (20 atoms, 32 k-points) to 32 s (40 atoms, 16 k-points) on 16 vCPUs, summing to 3.6 min.", "r²SCAN single point, 4 runs (20 atoms, spin-polarised): from 28 s (36 k-points) to 35 s (30 k-points) on 4 vCPUs (Intel Xeon), summing to 2.0 min.", "UppASD, classical Heisenberg Monte Carlo temperature scan with the model's ground state and spin waves (2 spins and 18 couplings per cell, supercells of some thousands of spins): 27 s on 16 vCPUs (AMD EPYC).", "Together these used 73 vCPU-minutes."]}}